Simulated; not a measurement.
{"formula": "Cu7GaAl4", "space_group": "P-1", "property": "optical response and colour of a metal", "method": {"name": "r²SCAN", "program": "dft", "known_error": "In our tests on 21 metals, its reflectance near 633 nm missed the measured one by 4 percentage points in the median, but by 19 to 28 in copper, TiN and AuAl₂, and in an earlier test by 38 in VN."}, "notes": ["The spectrum is that of independent particles, without local fields or spin–orbit coupling. The free electrons' damping isn't calculated, but taken as 0.1 eV. The transitions between bands are smeared by 0.1 eV, and their lifetimes, which would smooth peaks and dips, are left out.", "A reflectance is a flat surface's at normal incidence, and the colour is that of its mirror reflection in daylight. They and ε are means over polarisations. The film is free-standing and has that mean ε, and the sunlight is AM1.5G. The sphere is far smaller than the wavelength, and a value for a range is a mean over photon energy.", "r²SCAN puts the filled d bands of Cu too high, so any transitions from them begin too low, in a true metal by some tenths of an eV.", "The lowest plasmon is taken as the first energy at which ε₁ rises through zero with an ε₂ under 2, or under 5 if that zero is sharp. The strongest peak of energy loss can lie far higher. Over 8 eV ε₁ often grazes zero, so the plasmon can be many eV wide, and another zero could have counted. Its energy hasn't been tested against measurement."], "values": {"unscreened_plasma_energy_of_free_electrons_eV": 6.28, "least_unscreened_plasma_energy_over_polarisations_eV": 5.78, "polarisation_of_plasmon_and_onset": "in the direction in which the crystal conducts best", "lowest_plasmon_eV": 16.5, "interband_onset_eV": null, "reflectance_percent": {"450 nm": 65, "550 nm": 62, "633 nm": 59, "650 nm": 59}, "permittivity_at_633_nm": {"ε1": -1.1, "ε2": 27}, "interband_ε2": {"0.5 eV": 97, "0.75 eV": 46, "1 eV": 22, "1.25 eV": 17, "1.5 eV": 21, "2 eV": 27, "3 eV": 18, "5 eV": 6.6}, "plasmonic_quality_−ε1/ε2_at_633_nm": 0.04, "colour_CIELAB": {"L*": 83, "a*": -1, "b*": -3, "C*": 3}, "sunlight_absorbed_by_an_opaque_piece_percent": 32, "daylight_through_a_10_nm_film_percent": 15, "width_of_hyperbolic_range_eV": 0.0, "absorption_of_a_small_sphere_in_water_um2_per_um3": {"400 to 700 nm": 11, "700 to 1350 nm": 5.1}, "mean_interband_ε2_from_800_to_2500_nm": 35}, "structure": {"cell": {"a": 4.627, "b": 5.2, "c": 6.509, "alpha": 91.26, "beta": 103, "gamma": 90.39}, "sites": [["Cu", "1a", 0, 0, 0], ["Cu", "2i", 0.2132, 0.504, 0.6654], ["Cu", "2i", 0.2762, 0.768, 0.3371], ["Cu", "2i", 0.4957, 0.7488, 1.0004], ["Ga", "1c", 0, 0.5, 0], ["Al", "2i", 0.2229, 0.0082, 0.6808], ["Al", "2i", 0.2971, 0.2741, 0.3371]], "relaxed_in": "r²SCAN", "starting_structure": "a calculated one from the Alexandria database"}, "ground_state": {"method": "r²SCAN", "program": "dft", "energy_above_hull_meV_per_atom": 38, "magnetic_order": "none"}, "notes_on_the_results": {"notes": ["The free electrons' plasma energy is 6.28 eV (6.6 at 36° from b, 6.4 at 54° from a and 5.8 at 38° from a). The plasmon is given for light polarised in the direction in which the crystal conducts best. With the transitions between bands, the lowest plasmon lies at 16.50 eV, where that polarisation's ε₁ rises through zero and ε₂, with the free electrons' part, is 0.67.", "Up to 8 eV, the mean ε₂ of the transitions between bands has a local peak of 27 at 2.2 eV. For light polarised in the direction in which the crystal conducts best, the ε₂ of the transitions between bands is already over 1 at 0.3 eV, the lowest energy that is looked at, so no onset is given. A clear window, in which it stays under 1 just above the plasmon, is looked for only where the plasmon lies under 5 eV.", "At 633 nm, by axis, ε is −3.6 + 27i at 21° from c, −1.4 + 26i at 25° from a and 1.7 + 27i at 25° from b.", "The absorption of a small sphere of it in water has no strong, clear peak between 0.5 and 5 eV, but rises to 81 μm² per μm³ by 5 eV. The sphere's plasmon needs ε₁ near −3.5 and a small ε₂.", "From 1.59 eV to 2.07 eV, ε₁ is negative for one polarisation and positive for another. But to count as hyperbolic it has to be larger in size than ε₂ in both, and no such range is 0.05 eV wide. Within that stretch it comes nearest at 1.92 eV, where ε is −3.4 + 27i at 22° from c and 1.9 + 26i at 26° from b."]}, "run_times": {"this_property": ["r²SCAN single point with independent-particle optics (12 atoms, 420 k-points, 210-point k-mesh for the optics, 129 bands, k·p interpolation between the k-points): 56 s on 16 vCPUs (AMD EPYC)."]}}